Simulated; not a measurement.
{"material": "amorphous SiO₂/largely crystalline HfO₂ with an oxide layer of Zr, at 10.9×10¹⁴ cations/cm²", "family": "thinner and thicker dipole layers between amorphous silica and largely crystalline hafnia", "design": {"dopant": "Zr", "codopant": null, "share": 50, "cations": 12}, "added_cations_1e14_per_cm2": {"Zr": 10.88}, "method": "Learned potentials made this structure. NEP89 quenched the two films, and PET-MAD relaxed them, and then, with every mass set to 25 u, melted the middle of the stack at 5000 K, held it at 3200 K for 4.5 ps, cooled it to 1400 K in 9 ps and then to 100 K, and relaxed it. r²SCAN at 500 eV (PAW, Γ point, dipole correction) then relaxed it for up to 12 steps, towards 0.12 eV/Å. Atoms tagged 0 stayed where the potentials put them, and those tagged 2 moved as one body. The undoped stacks' and crystalline oxides' values were calculated beforehand in the DFT code, with the same PAW files. A threshold shift is the vacuum step of a blank, which is the same stack with a layer of HfO₂, less this stack's. The blank's layer has as many cations as this one. What HSE06 adds to the blank is taken from a blank with eight. No cell was tested for whether bonds still join the silica to the hafnia.", "check_against_measurements": "At this dose the method failed its check. With La, Al and Y, mean shifts from the blank were 0.37 V off, where predicting no shift gives 0.29, though the three came out in the measured order. From the stack with no layer, which wasn't the check's zero, they were 0.20 V off. The measured values were interpolated or scaled from other doses, and the other elements and quantities are unchecked at this one. No measured shift was compared for Zr.", "limits": "There is no silicon channel, gate metal or fixed charge, and the layer was put at the interface by hand. The potentials have no explicit long-range electrostatics. PET-MAD's energies favour large dipoles more than r²SCAN's do, so it probably exaggerates differences between layers. The slab's free faces can set its gap. The melt's height is fixed by an assumed volume for each oxide, which the added thickness mostly repeats.", "note": "This is one small glass. Its step scatters from glass to glass by 0.6 to 1.2 V, depending on the layer, so only the mean of many is a prediction. A state's shares are as the DFT code divides it among the atoms, and another division would give other shares.", "zero_of_the_shifts": "The blank only adds HfO₂ to HfO₂, which should shift nothing, yet its vacuum step lies 0.41 ± 0.05 V from that of the stack with no layer, for an unknown cause. So the zero of these shifts is unsure by about that much, and those from the blank were mostly more negative than the measured ones. This layer's mean shift is negative from the blank and positive from the stack with no layer, so the calculation doesn't show which way it moves a threshold.", "threshold_shift_of_all_cells_V": {"mean": -0.118, "standard_error": 0.066, "cells": 128, "mean_from_the_stack_with_no_layer": 0.292}, "r2SCAN": {"vacuum_step_hafnia_less_silica_eV": -1.5, "slab_gap_eV": 4.243, "highest_filled_state_shares": {"O": 0.95, "Si": 0.0, "Hf": 0.04, "Zr": 0.01}, "lowest_empty_state_shares": {"O": 0.33, "Si": 0.01, "Hf": 0.1, "Zr": 0.55}, "threshold_shift_V": -0.217, "largest_force_left_eV_per_angstrom": 0.1, "dopants": {"Zr": {"effective_coordination_number": 5.31, "oxygen_bond_angstrom": 2.094, "share_of_its_oxygens_on_Si": 0.46, "share_of_its_oxygens_on_Hf": 0.48}}, "Si_O_Si_bridges": 37, "oxygens_on_one_Si": 22, "O_O_bonds": 0}, "structure_from_the_learned_potentials": {"cell_angstrom": [10.5, 10.5, 30.0], "elements": "O O Si O O O O O O Si Si Si Si O O Si O Si O O O Si Si O O Si O O Si O O O O Si O Si Si O O Si O O O O O O O O Si O O O Si O O O O Si Si Si Si O Si Si O O O O O Si O O Hf O O Hf O Hf Hf O O O Hf Hf O O Hf O Hf O Hf O O O Hf O Hf O O O O O Hf O O O O O O O O O O O O O O O O Hf O O Hf Hf O O O Hf O O Hf Hf O O O Hf O O Hf Hf O Hf Hf Hf O O O Zr O O O O O O Zr Zr Zr O Zr Zr Zr Zr O O O O O O O O O Zr O Zr O O O Zr Zr O", "tags": "110010010100100011101110111010101001111001101001011001010110000100111010212121212121211122222212111112212222111211112111111211222211222212212122111111111111111111111111111111111111", "positions_angstrom": [[0.845, 2.693, 12.467], [4.217, 8.534, 9.705], [0.344, 5.976, 6.003], [9.718, 9.804, 5.191], [3.618, 4.478, 10.025], [4.152, 6.838, 7.69], [7.251, 0.693, 5.076], [8.915, 1.863, 12.725], [0.529, 8.757, 7.31], [5.963, 0.247, 14.142], [0.458, 9.596, 8.682], [3.5, 6.407, 6.263], [5.72, 5.961, 15.37], [6.832, 5.11, 6.553], [0.654, 3.058, 7.734], [5.507, 4.121, 6.421], [7.112, 10.2, 9.543], [8.159, 9.176, 10.27], [8.2, 5.528, 8.984], [6.113, 8.684, 7.695], [1.855, 2.469, 10.032], [5.094, 4.094, 9.516], [7.298, 6.102, 10.183], [4.323, 5.068, 5.806], [7.476, 7.7, 10.224], [1.223, 7.129, 12.385], [2.413, 2.17, 14.711], [5.189, 3.599, 7.929], [0.656, 2.092, 9.054], [5.562, 2.706, 5.549], [2.189, 10.098, 14.278], [8.28, 10.356, 7.279], [7.475, 10.066, 14.471], [6.818, 10.139, 7.962], [4.544, 0.043, 5.159], [10.169, 1.771, 11.712], [2.226, 3.811, 14.602], [3.239, 10.341, 11.451], [9.588, 9.229, 9.5], [5.759, 1.071, 5.713], [3.595, 9.379, 7.31], [4.361, 6.564, 14.807], [5.706, 2.916, 10.516], [9.48, 6.137, 6.932], [2.68, 4.52, 13.283], [8.721, 3.647, 7.283], [3.735, 7.748, 5.301], [1.662, 9.106, 9.662], [0.486, 8.895, 5.676], [9.88, 2.1, 10.153], [7.7, 5.532, 11.641], [1.92, 6.02, 6.48], [4.563, 8.34, 8.114], [3.15, 3.217, 18.057], [1.916, 9.595, 5.231], [5.847, 5.523, 9.793], [0.292, 7.362, 5.106], [2.947, 8.986, 10.631], [5.447, 2.512, 12.095], [8.717, 0.44, 5.808], [3.476, 9.358, 5.681], [0.119, 4.393, 5.524], [10.071, 3.192, 6.518], [7.397, 4.876, 13.077], [9.642, 1.796, 5.806], [0.574, 0.648, 8.306], [2.619, 7.935, 11.906], [0.393, 0.308, 12.022], [3.803, 2.463, 12.246], [8.234, 5.179, 7.42], [5.962, 1.083, 12.722], [5.866, 0.78, 7.309], [6.681, 5.909, 23.398], [8.66, 5.389, 16.251], [4.932, 7.022, 23.107], [8.525, 9.674, 20.781], [6.68, 4.536, 24.87], [5.14, 4.465, 20.861], [1.434, 3.245, 24.498], [4.939, 0.32, 19.191], [3.183, 4.536, 24.869], [6.866, 8.439, 20.397], [8.432, 8.496, 24.494], [3.137, 1.606, 19.336], [1.435, 9.751, 22.911], [3.217, 0.313, 21.161], [8.474, 4.473, 20.671], [10.106, 5.7, 21.238], [3.181, 5.909, 23.395], [3.181, 9.786, 24.87], [10.182, 0.662, 23.394], [10.182, 4.539, 24.87], [3.182, 2.095, 24.924], [6.682, 7.345, 24.923], [1.446, 9.546, 20.707], [1.433, 4.5, 22.914], [0.074, 7.987, 18.043], [8.456, 8.017, 17.832], [6.858, 3.233, 21.006], [4.74, 8.276, 18.899], [3.042, 4.305, 15.913], [8.43, 4.5, 22.915], [8.432, 3.245, 24.497], [0.063, 3.995, 18.921], [10.182, 2.097, 24.922], [3.181, 7.345, 24.92], [4.932, 1.774, 23.107], [10.182, 7.348, 24.922], [9.905, 3.07, 21.122], [1.982, 5.492, 19.025], [10.054, 8.572, 20.052], [8.43, 9.75, 22.91], [1.49, 6.967, 14.026], [10.262, 0.339, 21.28], [9.252, 8.025, 14.867], [3.295, 8.274, 21.116], [8.431, 7.025, 23.106], [6.593, 0.373, 21.26], [6.752, 5.751, 21.256], [1.366, 0.541, 16.106], [3.201, 5.47, 21.23], [3.239, 8.638, 16.346], [1.435, 4.212, 17.458], [6.682, 0.66, 23.397], [8.34, 2.638, 15.939], [7.807, 5.426, 18.875], [10.181, 9.788, 24.863], [1.433, 8.495, 24.494], [4.932, 9.747, 22.913], [1.433, 1.777, 23.107], [6.635, 1.774, 19.639], [1.185, 4.504, 20.725], [4.933, 4.498, 22.912], [6.683, 2.095, 24.923], [6.682, 9.786, 24.869], [4.932, 8.493, 24.496], [5.786, 4.485, 16.1], [8.432, 1.776, 23.106], [3.182, 0.66, 23.398], [3.294, 6.895, 19.637], [1.432, 7.025, 23.105], [4.938, 9.53, 20.797], [10.181, 5.911, 23.398], [4.933, 3.244, 24.496], [8.437, 0.58, 19.41], [8.296, 2.948, 18.959], [5.015, 5.76, 19.244], [2.254, 4.067, 11.347], [1.828, 8.212, 19.066], [1.778, 2.653, 20.352], [6.298, 3.666, 12.957], [0.386, 9.533, 16.943], [1.125, 5.775, 11.514], [5.345, 1.309, 15.263], [7.629, 3.94, 17.241], [3.306, 8.232, 14.433], [10.037, 6.102, 15.095], [6.784, 5.991, 14.124], [2.331, 0.976, 12.78], [4.568, 9.709, 17.362], [10.244, 1.917, 19.531], [4.469, 2.738, 16.45], [10.321, 0.738, 14.739], [1.368, 0.415, 19.248], [3.319, 0.856, 17.183], [5.972, 2.593, 17.818], [0.736, 2.189, 17.156], [4.645, 2.66, 20.221], [4.964, 9.433, 14.157], [0.65, 4.136, 15.128], [8.273, 9.652, 11.804], [9.598, 2.658, 14.497], [0.562, 6.335, 16.867], [9.504, 9.651, 13.295], [8.887, 4.554, 13.71], [6.466, 9.805, 17.003], [10.423, 8.095, 12.386], [6.68, 7.042, 18.942], [7.605, 8.526, 16.047], [6.273, 7.026, 16.554]]}, "structure_after_r2SCAN": {"cell_angstrom": [10.5, 10.5, 30.0], "elements": "O O Si O O O O O O Si Si Si Si O O Si O Si O O O Si Si O O Si O O Si O O O O Si O Si Si O O Si O O O O O O O O Si O O O Si O O O O Si Si Si Si O Si Si O O O O O Si O O Hf O O Hf O Hf Hf O O O Hf Hf O O Hf O Hf O Hf O O O Hf O Hf O O O O O Hf O O O O O O O O O O O O O O O O Hf O O Hf Hf O O O Hf O O Hf Hf O O O Hf O O Hf Hf O Hf Hf Hf O O O Zr O O O O O O Zr Zr Zr O Zr Zr Zr Zr O O O O O O O O O Zr O Zr O O O Zr Zr O", "tags": "110010010100100011101110111010101001111001101001011001010110000100111010212121212121211122222212111112212222111211112111111211222211222212212122111111111111111111111111111111111111", "positions_angstrom": [[0.798, 2.843, 12.371], [4.259, 8.574, 9.698], [0.344, 5.976, 6.003], [9.718, 9.804, 5.191], [3.587, 4.534, 9.89], [4.152, 6.838, 7.69], [7.251, 0.693, 5.076], [8.92, 1.897, 12.623], [0.529, 8.757, 7.31], [6.04, 0.387, 14.08], [0.458, 9.596, 8.682], [3.5, 6.407, 6.263], [5.722, 6.169, 15.033], [6.832, 5.11, 6.553], [0.654, 3.058, 7.734], [5.507, 4.121, 6.421], [7.107, 10.24, 9.533], [8.152, 9.201, 10.235], [8.205, 5.56, 8.956], [6.113, 8.684, 7.695], [1.859, 2.428, 10.021], [5.09, 4.152, 9.466], [7.274, 6.15, 10.103], [4.323, 5.068, 5.806], [7.446, 7.739, 10.189], [1.223, 7.241, 12.196], [2.542, 2.421, 14.508], [5.189, 3.599, 7.929], [0.657, 2.09, 9.024], [5.562, 2.706, 5.549], [2.259, 10.261, 14.155], [8.28, 10.356, 7.279], [7.557, 10.239, 14.308], [6.818, 10.139, 7.962], [4.544, 0.043, 5.159], [10.166, 1.874, 11.6], [2.254, 4.039, 14.332], [3.276, 10.412, 11.404], [9.584, 9.229, 9.476], [5.759, 1.071, 5.713], [3.595, 9.379, 7.31], [4.373, 6.736, 14.409], [5.725, 2.988, 10.444], [9.48, 6.137, 6.932], [2.705, 4.717, 12.992], [8.721, 3.647, 7.283], [3.735, 7.748, 5.301], [1.686, 9.132, 9.635], [0.486, 8.895, 5.676], [9.85, 2.212, 10.054], [7.745, 5.484, 11.476], [1.92, 6.02, 6.48], [4.563, 8.34, 8.114], [3.113, 3.318, 17.617], [1.916, 9.595, 5.231], [5.812, 5.598, 9.724], [0.292, 7.362, 5.106], [2.986, 9.066, 10.579], [5.446, 2.56, 12.0], [8.717, 0.44, 5.808], [3.476, 9.358, 5.681], [0.119, 4.393, 5.524], [10.071, 3.192, 6.518], [7.412, 4.899, 12.917], [9.642, 1.796, 5.806], [0.574, 0.648, 8.306], [2.667, 7.995, 11.821], [0.434, 0.439, 11.864], [3.81, 2.562, 12.123], [8.234, 5.179, 7.42], [5.906, 1.095, 12.6], [5.866, 0.78, 7.309], [6.715, 6.074, 22.901], [8.538, 5.632, 15.902], [4.966, 7.187, 22.61], [8.549, 9.836, 20.31], [6.714, 4.701, 24.373], [5.144, 4.585, 20.37], [1.468, 3.41, 24.001], [4.984, 0.472, 18.696], [3.217, 4.701, 24.372], [6.867, 8.618, 20.088], [8.466, 8.66, 23.997], [3.162, 1.704, 18.89], [1.469, 9.916, 22.414], [3.215, 0.468, 20.669], [8.547, 4.578, 20.189], [10.153, 5.857, 20.751], [3.215, 6.074, 22.898], [3.215, 9.951, 24.373], [10.216, 0.827, 22.897], [10.216, 4.704, 24.374], [3.216, 2.26, 24.428], [6.716, 7.51, 24.426], [1.467, 9.68, 20.234], [1.467, 4.665, 22.417], [0.009, 7.981, 17.752], [8.42, 8.062, 17.637], [6.868, 3.41, 20.519], [4.812, 8.426, 18.485], [3.043, 4.636, 15.607], [8.464, 4.665, 22.418], [8.466, 3.41, 24.0], [-0.005, 4.222, 18.514], [10.216, 2.262, 24.425], [3.215, 7.51, 24.423], [4.966, 1.939, 22.61], [10.216, 7.513, 24.425], [9.959, 3.211, 20.678], [2.035, 5.606, 18.588], [10.077, 8.681, 19.72], [8.464, 9.915, 22.413], [1.459, 7.057, 13.839], [10.309, 0.509, 20.771], [9.255, 8.151, 14.598], [3.329, 8.432, 20.656], [8.465, 7.19, 22.609], [6.619, 0.558, 20.782], [6.756, 5.965, 20.717], [1.35, 0.545, 16.037], [3.233, 5.632, 20.761], [3.155, 8.664, 16.184], [1.388, 4.391, 17.086], [6.716, 0.824, 22.9], [8.345, 2.776, 15.69], [7.838, 5.534, 18.459], [10.215, 9.953, 24.366], [1.467, 8.66, 23.997], [4.966, 9.912, 22.416], [1.467, 1.942, 22.61], [6.661, 1.915, 19.172], [1.214, 4.626, 20.28], [4.967, 4.663, 22.415], [6.717, 2.26, 24.426], [6.716, 9.951, 24.372], [4.966, 8.658, 23.999], [5.747, 4.686, 15.731], [8.466, 1.941, 22.609], [3.216, 0.825, 22.901], [3.326, 7.063, 19.171], [1.466, 7.19, 22.608], [4.977, 9.684, 20.3], [10.215, 6.076, 22.901], [4.967, 3.409, 23.999], [8.468, 0.705, 18.919], [8.326, 3.062, 18.528], [5.007, 5.86, 18.758], [2.17, 4.192, 11.148], [1.783, 8.284, 18.686], [1.74, 2.765, 19.809], [6.309, 3.687, 12.878], [0.243, 9.516, 16.626], [1.061, 5.91, 11.297], [5.466, 1.5, 15.134], [7.568, 4.134, 16.888], [3.199, 8.318, 14.286], [9.962, 6.209, 14.759], [6.805, 6.128, 13.812], [2.347, 1.133, 12.65], [4.687, 9.88, 16.804], [10.254, 2.052, 19.035], [4.421, 2.997, 16.083], [10.417, 0.822, 14.561], [1.404, 0.48, 18.666], [3.329, 0.951, 16.783], [5.927, 2.871, 17.482], [0.63, 2.294, 16.867], [4.617, 2.785, 19.813], [5.043, 9.59, 14.478], [0.669, 4.271, 14.862], [8.25, 9.705, 11.749], [9.682, 2.726, 14.348], [0.507, 6.388, 16.531], [9.54, 9.776, 13.17], [8.911, 4.6, 13.524], [6.649, 9.983, 16.839], [10.475, 8.25, 12.189], [6.68, 7.132, 18.73], [7.644, 8.665, 15.838], [6.22, 7.238, 16.205]]}, "run_times": ["melt and quench of 2 cells with the learned potential PET-MAD, 64 runs (180 atoms): 3,702 to 5,894 s each on 4 vCPUs (AMD EPYC, Intel Xeon).", "r²SCAN relaxation, 128 runs (180 atoms): 91 to 1,520 s each on 16 vCPUs (AMD EPYC, Intel Xeon).", "HSE06 single point, 4 runs (180 atoms): 464 to 622 s each on 16 vCPUs (AMD EPYC)."]}